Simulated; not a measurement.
{"formula": "SnS", "space_group": "Pnma", "property": "surface energy and band edges", "of": {"face": "(1 0 0)", "termination": "Sn, with S at 0.35 Å beneath it as cut"}, "method": {"name": "r²SCAN+rVV10 on a slab, with HSE06 for the band edges that are marked so", "program": "dft", "known_error": "In our tests on ten faces, ionisation energies were on average 0.4 eV off in HSE06 and 0.8 in r²SCAN, and up to 1.1 and 1.7 too low (MgO), and seven faces' affinities 0.3 and 0.4 eV off on average, and up to 0.9 and 1.2; the surface energy is untested."}, "notes": ["Layers, chains or molecules can stay where the learned potential left them, with forces under the limit, so the outer atoms' moves are unsure.", "The cut breaks no bond between nearest neighbours.", "The slab is bare and stoichiometric. A learned potential (PET-OMat) chose its cut and starting positions, from which r²SCAN+rVV10 relaxed it, with its middle held. A reconstruction may have been missed.", "The values leave out spin–orbit coupling."], "caution": "The crystal's structure or ground state is in some doubt; see the notes after the results.", "structure": {"cell": {"a": 11.177, "b": 3.956, "c": 4.444}, "sites": [["Sn", "4c", 0.1186, 0.25, 0.1289], ["S", "4c", 0.3501, 0.25, 0.0154]], "relaxed_in": "r²SCAN+rVV10", "starting_structure": "a measured one from the Crystallography Open Database", "slab": {"atoms": 16, "thickness_A": 22.4, "surface_cell": {"a": 3.96, "b": 4.44, "gamma": 90.0}}}, "values": {"surface_energy_J_per_m2": 0.27, "cleavage_energy_meV_per_A2": 33.3, "ionisation_energy_eV": 4.58, "electron_affinity_eV": 3.6, "ionisation_energy_hse06_eV": 4.64, "electron_affinity_hse06_eV": 3.46, "gap_at_face_eV": 0.98, "tensile_surface_stress_averaged_over_directions_N_per_m": 0.1, "outer_atoms_move_out_from_slab_middle_A": {"Sn": -0.03}}, "measured": ["Measured: electron affinity 3.78 eV (orthorhombic (GeS-type, Pnma), (100) face, photoemission plus optical absorption).", "Measured: ionisation energy 4.87 eV (orthorhombic (GeS-type, Pnma), (100) face, XPS secondary cut-off).", "Measured: ionisation energy 4.71 eV (single crystal, (100) face, XPS valence band edge and secondary electron cutoff)."], "ground_state": {"method": "r²SCAN+rVV10", "program": "dft", "energy_above_hull_meV_per_atom": 0, "magnetic_order": "none"}, "notes_on_the_results": {"notes": ["The remaining notes are on the crystal's structure and ground state.", "At its size, the gap in r²SCAN+rVV10 is typically 20 to 40% too narrow, by our tests, and can be under half the real one."]}, "run_times": {"this_property": ["The learned potential PET-OMat, first guess at the structure, which DFT may not use (8 atoms): 10 s on 4 vCPUs (AMD EPYC).", "The learned potential PET-OMat, screening and relaxations of candidate slabs, 3 runs (at most 128 atoms): from 37 s (1 face) to 2.2 min (12 faces) on 16 vCPUs, summing to 3.6 min.", "r²SCAN+rVV10 relaxation in a fixed cell (8 atoms, 20 k-points, cell with vacuum, 3 steps): 55 s on 4 vCPUs (Intel Xeon).", "r²SCAN+rVV10 relaxation in a fixed cell, 5 runs (cell with vacuum): from 18 s (16 atoms, 20 k-points, 3 steps) to 7.8 min (48 atoms, 6 k-points, 7 steps) on 16 vCPUs, summing to 14 min.", "r²SCAN+rVV10 single point, 7 runs: from 13 s (8 atoms, 72 k-points) to 73 s (24 atoms, 4 k-points, cell with vacuum) on 4 vCPUs (Intel Xeon), summing to 3.8 min.", "r²SCAN+rVV10 single point, 5 runs (cell with vacuum): from 18 s (32 atoms, 6 k-points) to 2.5 min (40 atoms, 12 k-points) on 16 vCPUs (AMD EPYC), summing to 4.1 min.", "r²SCAN+rVV10 single point with band energies, 3 runs (cell with vacuum): from 19 s (16 atoms, 30 k-points, bands at 39 k-points) to 94 s (48 atoms, 8 k-points, bands at 18 k-points) on 16 vCPUs (AMD EPYC), summing to 3.2 min.", "r²SCAN+rVV10 single point with band energies, 2 runs (8 atoms, bands at 1 k-point): 13 s (36 k-points) and 14 s (72 k-points) on 4 vCPUs (Intel Xeon).", "HSE06 single point with band energies (8 atoms, 72 k-points, bands at 8 k-points): 1.9 min on 16 vCPUs (Intel Xeon).", "HSE06 single point, 3 runs (cell with vacuum): from 32 s (8 atoms, 12 k-points) to 8.2 min (32 atoms, 6 k-points) on 16 vCPUs (AMD EPYC), summing to 11 min.", "Together these used 11 vCPU-hours.", "These runs were for 3 cuts of its faces together."]}}